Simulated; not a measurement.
{"formula": "Sr5Se4S", "space_group": "I4/mmm", "property": "Seebeck coefficient against doping and temperature", "of": {"carriers": "electrons"}, "method": {"name": "Boltzmann equation at a constant relaxation time, on HSE06's bands with spin–orbit coupling, as our own script fitted them to its levels and r²SCAN's", "program": "The DFT code and BoltzTraP2 26.3.1", "known_error": "In our only tests with gaps over 1 eV in r²SCAN, on three oxides and TiCoSb, whose gaps reach 2.2 eV, it fell short of all 14 measured coefficients, typically by a third. Our checks add no k-points between the lines that a note describes, so a value can occasionally be off by several times what they show, above all where many bands cross near an edge, as in a supercell."}, "notes": ["Each mass is that of one parabolic band with as many electrons and the same conductivity or Seebeck coefficient.", "The values without an axis are for grains of all orientations side by side.", "While one sign of carrier conducts, the coefficient depends on how the relaxation time changes with energy, and not on its length. The second set of values has scattering in proportion to the density of states, which in doped crystals missed measurements by more, nearly always falling short, and sometimes had the wrong sign.", "The highest power factor is sought among the dopings of 10¹⁷ to 10²¹ per cm³ that give the coefficient the carriers' own sign, and leave the Fermi level within 0.5 eV of the gap.", "Doping only moves the Fermi level in the static crystal's bands, which is crude at 10²¹ per cm³. Phonon drag and polarons are left out, and whether the crystal can be so doped or so heated isn't calculated.", "The remaining notes are on the crystal's structure and ground state.", "The gap in r²SCAN+rVV10 is typically 20 to 30% too narrow, by our tests."], "structure": {"cell": {"a": 4.384, "c": 30.978}, "sites": [["Sr", "2a", 0, 0, 0], ["Sr", "4e", 0, 0, 0.1998], ["Sr", "4e", 0, 0, 0.4022], ["Se", "4e", 0, 0, 0.0992], ["Se", "4e", 0, 0, 0.3008], ["S", "2b", 0, 0, 0.5]], "relaxed_in": "r²SCAN+rVV10", "starting_structure": "a calculated one from the Alexandria database"}, "values": {"net_doping_per_cm3": [1e+18, 1e+19, 1e+20, 1e+21], "seebeck_coefficient_microvolt_per_K": {"300 K": [-487, -291, -117, -29], "600 K": [-576, -379, -191, -57], "900 K": [-630, -432, -239, -83]}, "seebeck_coefficient_with_scattering_by_density_of_states_microvolt_per_K": {"300 K": [-439, -247, -85, -17], "600 K": [-530, -333, -150, -35], "900 K": [-582, -385, -195, -52]}, "seebeck_coefficient_by_axis_microvolt_per_K": {"a": {"300 K": [-485, -290, -118, -29], "600 K": [-577, -379, -191, -57], "900 K": [-630, -432, -239, -83]}, "c": {"300 K": [-490, -294, -115, -31], "600 K": [-575, -378, -189, -58], "900 K": [-629, -432, -239, -83]}}, "conductivity_over_relaxation_time_1e18_per_ohm_m_s": {"300 K": [0.072, 0.72, 7.1, 65], "600 K": [0.07, 0.7, 6.9, 64], "900 K": [0.068, 0.68, 6.8, 63]}, "conductivity_over_relaxation_time_by_axis_1e18_per_ohm_m_s": {"a": {"300 K": [0.074, 0.74, 7.2, 66], "600 K": [0.072, 0.72, 7.1, 65], "900 K": [0.07, 0.7, 6.9, 64]}, "c": {"300 K": [0.069, 0.69, 6.9, 63], "600 K": [0.067, 0.67, 6.6, 62], "900 K": [0.065, 0.65, 6.4, 61]}}, "fermi_level_above_the_conduction_band_bottom_eV": {"300 K": [-0.08, -0.01, 0.08, 0.37], "600 K": [-0.21, -0.09, 0.05, 0.36], "900 K": [-0.37, -0.19, 0.01, 0.35]}, "conductivity_mass_in_electron_masses": {"300 K": [0.39, 0.39, 0.4, 0.44], "600 K": [0.4, 0.4, 0.41, 0.44], "900 K": [0.41, 0.41, 0.42, 0.44]}, "seebeck_mass_in_electron_masses": {"300 K": [0.95, 0.95, 0.94, 0.98], "600 K": [0.95, 0.95, 0.95, 0.97], "900 K": [0.96, 0.96, 0.96, 0.96]}, "highest_power_factor_over_relaxation_time_1e10_W_per_m_K2_s": {"300 K": 9.9, "600 K": 27, "900 K": 49}, "doping_at_that_power_factor_per_cm3": {"300 K": 7e+19, "600 K": 2e+20, "900 K": 4e+20}, "seebeck_coefficient_at_that_power_factor_microvolt_per_K": {"300 K": -140, "600 K": -132, "900 K": -134}, "gap_of_these_bands_eV": 2.95}, "ground_state": {"method": "r²SCAN+rVV10", "program": "dft", "energy_above_hull_meV_per_atom": 7, "magnetic_order": "none"}, "notes_on_the_results": {"notes": ["The bands are r²SCAN's, corrected by a fit to HSE06's own levels at 36 k-points. Near the edges the fit misses a point that is left out of it by about 1 meV, on average.", "The bands have a gap of 2.95 eV, against a gap of 2.52 eV in r²SCAN with spin–orbit coupling.", "The sums count the calculated bands' states within 1.2 eV of the band edges, with BoltzTraP2's limit on the Fermi function's argument (fd._FD_XMAX) set to 60. For the second set, our script finds the mean squared velocity at each energy in bins of 0.005 meV, on up to eight randomly shifted k-meshes.", "BoltzTraP2 interpolated the bands from 548 k-points that symmetry leaves distinct, and misses further points near the edges by about 1 meV. The crystal's lattice planes lie up to 15.5 Å apart, so each k-point near a band edge was put on a line of 16 across the zone, at right angles to those planes. As a check, the sums were repeated with lines of half as many, and with a Fourier series that is smoother from one line to the next, each time with other random shifts. That changes the given tables of Seebeck coefficients and conductivities by 5% or less, with a coefficient's size taken as at least 86 μV/K and at most 500."]}, "run_times": {"this_property": ["r²SCAN single point, 2 runs (10 atoms): 8 s (49 k-points) and 16 s (144 k-points) on 4 vCPUs (AMD EPYC).", "r²SCAN single point with band energies, 2 runs (10 atoms, 49 k-points): 11 s (bands at 10 k-points) and 12 s (bands at 33 k-points) on 4 vCPUs (AMD EPYC).", "r²SCAN+SOC single point with band energies, 5 runs (10 atoms, 49 k-points): from 10 s (bands at 6 k-points) to 32 s (bands at 90 k-points) on 16 vCPUs (AMD EPYC), summing to 1.7 min.", "Gaussian-process model of a hybrid's correction to the bands, 3 runs: 1 to 2 s each on 4 vCPUs (AMD EPYC), summing to 5 s.", "HSE06+SOC single point with band energies, 3 runs (10 atoms, 25 k-points, light settings): from 56 s (bands at 9 k-points) to 92 s (bands at 12 k-points) on 16 vCPUs (AMD EPYC), summing to 3.9 min.", "r²SCAN+SOC single point with band energies, 4 runs (10 atoms, 49 k-points): from 30 s (bands at 95 k-points) to 1.7 min (bands at 94 k-points) on 16 vCPUs (Intel Xeon), summing to 5.2 min.", "BoltzTraP2, band interpolation and Boltzmann transport, 3 runs (10 atoms, 17 bands): from 21 s to 31 s (both of those: 548 irreducible k-points) on 4 vCPUs (AMD EPYC), summing to 74 s.", "Together these used 3.0 vCPU-hours."]}}